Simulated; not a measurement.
{"formula": "Zn3GaAl", "space_group": "C2/m", "property": "orbital make-up of the electronic states", "method": {"name": "r²SCAN, with Löwdin's projections of the states", "program": "our DFT code", "known_error": "In our tests on 61 crystals, our DFT code and VASP agreed within 0.05 eV on a centre and 1 point on a share nine times in ten, but another choice of orbitals often changes a share by 10 to 60% of itself, and typically moves a centre by 0.1 eV, or by 0.3 for an early metal's d and 0.7 for a metal's p."}, "notes": ["Our DFT code projects the states on free atoms' orbitals, made orthogonal by Löwdin's method, and our own script averages over energy, so counts and shares are approximate.", "A shell's centre is the mean energy of the middle 80% of its filled states, over all its element's atoms, and its marks are the means around their 10% and 90% points. Its count includes its share of the bonds, so a formally empty shell has one too.", "In our tests against measurement (in arXiv:1505.05245 and arXiv:2007.11150), r²SCAN put the d states of Zn and Cd 1.6 to 3.2 eV too high.", "Energies are from the Fermi level, and states are counted down to −17 eV. A shell may have gaps between its marks, so its centre is a mean and needn't be a level. Weight in a distant band can pull a mark far out, and the centre too.", "Densities of states are of both spins, and are converged to about 5%, except beside narrow peaks and in dips. Those at the Fermi level are averaged over about 0.1 eV, so beside a steep edge they take in its tail."], "caution": "Some of these results are doubtful; see the notes after them.", "values": {"filled_shells": {"Zn 3d": {"electrons_per_atom": 10.0, "centre_eV": -7.77, "lower_mark_eV": -8.3, "upper_mark_eV": -7.3}, "Ga 4s": {"electrons_per_atom": 1.4, "centre_eV": -6.06, "lower_mark_eV": -10.0, "upper_mark_eV": -1.5}, "Ga 4p": {"electrons_per_atom": 2.6, "centre_eV": -3.86, "lower_mark_eV": -8.5, "upper_mark_eV": -0.7}, "Al 3p": {"electrons_per_atom": 2.8, "centre_eV": -4.06, "lower_mark_eV": -8.4, "upper_mark_eV": -0.9}}, "states_at_the_fermi_level_per_eV_per_atom": 0.27, "mean_states_per_eV_per_atom_in_ranges_from_the_fermi_level": {"−1.5 to 0 eV": 0.31, "−0.3 to 0 eV": 0.29, "0 to 0.3 eV": 0.26, "0 to 1.5 eV": 0.32}, "shares_at_the_fermi_level_percent": {"Ga 4p": 26, "Al 3p": 19, "Ga 4s": 5, "Zn 3d": 2, "the rest": 48}, "states_at_the_fermi_level_per_eV_per_atom_of_its_element": {"Zn 3d": 0.008, "Ga 4s": 0.075, "Ga 4p": 0.36, "Al 3p": 0.25}}, "structure": {"cell": {"a": 12.319, "b": 10.205, "c": 2.626, "beta": 89.33}, "sites": [["Zn", "4i", 0.1773, 0, 0.3011], ["Zn", "8j", 0.1677, 0.2936, 0.2601], ["Ga", "4g", 0, 0.1409, 0], ["Al", "4i", 0.4033, 0, 0.2445]], "relaxed_in": "r²SCAN", "starting_structure": "a calculated one from the Alexandria database"}, "ground_state": {"method": "r²SCAN", "program": "our DFT code", "energy_above_hull_meV_per_atom": 113, "magnetic_order": "none"}, "notes_on_the_results": {"notes": ["Within 1.5 eV of the Fermi level the density of states, per eV and atom and averaged over about 0.1 eV, is highest (0.39) at +1.25 eV. Within 1.5 eV of the Fermi level it is lowest (0.25) at +0.20 eV.", "The rest of the states lies in shells that aren't named, such as most elements' outer s, or in no orbital, as between the atoms. At the Fermi level it is so large that the named shells are a poor description. Most metals' empty p shells aren't projected on, so their neighbours' counts and shares take in part of that weight.", "The remaining notes are on the crystal's structure and ground state.", "Another structure of this formula, one from Alexandria in space group P6_3mc, lies 52 meV per atom below the crystal."]}, "run_times": {"this_property": ["Our DFT code, r²SCAN single point with density of states (10 atoms, 325 k-points, 2,025-point k-mesh for the density of states): 42 s on 16 vCPUs (Intel Xeon)."]}}